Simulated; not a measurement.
{"formula": "Y3Al5O12", "space_group": "Ia-3d", "property": "core-level binding energy in X-ray photoemission", "of": {"line": "O 1s"}, "method": {"name": "HSE06 without the valence electrons' spin–orbit coupling, with a core electron taken out of one atom in a supercell of 80 atoms, and the valence electrons relaxed (ΔSCF)", "program": "dft", "known_error": "In our tests without moments, this calculation in HSE06 missed 25 measured lines of B to Ti by 0.45 eV on average, mostly on the low side."}, "notes": ["The hole leaves the supercell charged. The DFT code adds 0.64 eV for its periodic images, with the electrons' permittivity of 3.4 that it gives in r²SCAN.", "Counted from the valence band's top, an energy tells as much of that top as of the atom's charge, and a spectrum that is counted from the Fermi level would lie higher.", "The energies are the calculation's own, with no measured line to set their scale. In the supercell, the DFT code's search for a lower state of the electrons was off. Satellites, vibrations and surfaces are left out.", "The remaining notes are on the crystal's structure and ground state.", "The gap in r²SCAN is typically 20 to 30% too narrow, by our tests."], "structure": {"cell": {"a": 12.01}, "sites": [["Y", "24c", 0.125, 0, 0.25], ["Al", "16a", 0, 0, 0], ["Al", "24d", 0.375, 0, 0.25], ["O", "96h", 0.0307, 0.0504, 0.6489]], "relaxed_in": "r²SCAN", "starting_structure": "a measured one from the Crystallography Open Database"}, "values": {"binding_energy_from_the_valence_band_top_eV": 526.58, "counted_from": "the valence band's top"}, "ground_state": {"method": "r²SCAN", "program": "dft", "energy_above_hull_meV_per_atom": 0, "magnetic_order": "none"}, "notes_on_the_results": {"notes": ["The same calculation in plain r²SCAN gives 528.06 eV. Part of that difference is the core's own, and alike in all of the element's crystals."]}, "run_times": {"this_property": ["HSE06 single point (80 atoms, 2×2×2 k-mesh): 33 s on 16 vCPUs (AMD EPYC).", "r²SCAN DFPT permittivity and Born charges with their ground state (80 atoms, 3×3×3 k-mesh, 3×3×3 k-mesh for the density and further k-points of its own for the field's response): 47 s on 16 vCPUs (AMD EPYC).", "pydefect, image-charge correction: 2 s on 4 vCPUs (AMD EPYC).", "HSE06 ΔSCF core-level binding energy from a ground state and a spin-polarised core-hole run (80 atoms, 2×2×2 k-mesh): 18 min on 32 vCPUs (AMD EPYC).", "r²SCAN single point (80 atoms, 2×2×2 k-mesh): 14 s on 4 vCPUs (AMD EPYC).", "r²SCAN ΔSCF core-level binding energy from a ground state and a spin-polarised core-hole run (80 atoms, 2×2×2 k-mesh): 62 s on 16 vCPUs (AMD EPYC).", "Together these used 10 vCPU-hours."]}}